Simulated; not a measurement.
{"formula": "TlAl(SO4)2", "space_group": "P-3m1", "property": "electric field gradients and quadrupole couplings", "method": {"name": "r²SCAN", "program": "dft", "known_error": "In our tests on 74 crystals, 83 quadrupole couplings of various elements lay typically 10% from the measured ones, and within 25% four times in five, though small ones can be far off."}, "notes": ["The gradients are for atoms at rest. Vzz is the tensor's principal value of largest size. A coupling is the size of eQVzz/h, for the isotope's tabulated quadrupole moment Q (Stone, IAEA, INDC(NDS)-0833, 2021). A site's number counts its element's sites in the structure's order.", "Spin–orbit coupling is left out, which can move the gradients at and beside Tl. In our tests it moved some heavy elements' by next to nothing, and Bi's in Bi₂Se₃ by over half.", "We haven't compared a gradient at Tl with measurement, so the known error doesn't cover it.", "The remaining notes are on the crystal's structure and ground state.", "The gap in r²SCAN is typically 20 to 30% too narrow, by our tests.", "With spin–orbit coupling a gap in r²SCAN is usually too narrow, so it needn't be nearer the real one than the gap without."], "caution": "The crystal's structure or ground state is in some doubt; see the notes after the results.", "structure": {"cell": {"a": 4.992, "c": 8.017}, "sites": [["Tl", "1a", 0, 0, 0], ["Al", "1b", 0, 0, 0.5], ["S", "2d", "1/3", "2/3", 0.2977], ["O", "2d", "1/3", "2/3", 0.1168], ["O", "6i", 0.1727, 0.8273, 0.3596]], "relaxed_in": "r²SCAN", "starting_structure": "a calculated one from the Materials Cloud three-dimensional crystals database, as copied in the data set Massive Atomic Diversity"}, "values": {"sites": {"Tl": {"Vzz_1e21_V_per_m2": 4.23, "asymmetry": 0.0}, "Al": {"Vzz_1e21_V_per_m2": 0.36, "asymmetry": 0.0, "Vzz_axis": "along c", "isotope": "27Al", "quadrupole_coupling_size_MHz": 1.28, "highest_NQR_line_MHz": 0.383}, "S": {"Vzz_1e21_V_per_m2": -3.82, "asymmetry": 0.0, "isotope": "33S", "quadrupole_coupling_size_MHz": 6.41, "highest_NQR_line_MHz": 3.2}, "O1": {"Vzz_1e21_V_per_m2": 13.0, "asymmetry": 0.0, "isotope": "17O", "quadrupole_coupling_size_MHz": 8.04, "highest_NQR_line_MHz": 2.41}, "O2": {"Vzz_1e21_V_per_m2": 15.3, "asymmetry": 0.05, "isotope": "17O", "quadrupole_coupling_size_MHz": 9.46, "highest_NQR_line_MHz": 2.84}}}, "ground_state": {"method": "r²SCAN", "program": "dft", "energy_above_hull_meV_per_atom": 36, "magnetic_order": "none"}, "notes_on_the_results": {"notes": ["By Löwdin's projections, Al's p orbital along the axis of Vzz holds 0.43 electrons, and the two across it 0.40 each on average. These counts move charge from anions to cations, so they compare only between sites with like neighbours, and to about 0.03 electron. In our tests an imbalance of under 0.2 electron followed the gradient poorly.", "The remaining notes are on the crystal's structure and ground state.", "The crystal lies 36 meV per atom above another structure of this formula, one built by analogy with a form of RbAlS₂O₈, in space group P-3."]}, "run_times": {"this_property": ["r²SCAN single point with electric field gradients (12 atoms, 288 k-points): 5 s on 4 vCPUs (AMD EPYC).", "r²SCAN single point (12 atoms, 288 k-points): 7 s on 4 vCPUs (AMD EPYC).", "Together these used 48 vCPU-seconds."]}}